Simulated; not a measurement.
{"material": "amorphous Hf₀.₆Si₀.₄O₁.₄₅N₀.₃₆ on GaN", "family": "amorphous insulators on GaN and silicon carbide", "design": {"channel": "GaN", "host": "Hf", "guest": "Si", "share": 0.4, "nitrogen": 0.2}, "what": "one periodic stack of amorphous Hf₀.₆Si₀.₄O₁.₄₅N₀.₃₆ and GaN(0001), with two interfaces", "formula": "Ga120Hf24H18N136O65Si16", "method": "Quenched from the melt with the learned potential PET-MAD, and partly relaxed in r²SCAN with the channel's inner planes held. The barriers use this stack's line-up, HSE06 edges for the channel, and dielectric-dependent PBE0 edges for the vibrating glass. The channel is two mirrored halves, whose backs are capped with hydrogen and face each other across a gap.", "check_against_measurements": {"summary": "Barriers for holes were compared with 18 photoemission values from three groups, mostly of simple oxides on GaN. A change of insulator within one group's values was 0.63 eV off, against 1.03 eV for predicting no change, but among the metal oxides alone it was hardly better than predicting no change. Barriers for electrons failed the same check (1.6 eV off, no better than no change), and oxynitrides, the interface's own dipole and the other properties are unchecked.", "properties": {"barrier for holes": {"bar": "missed, with an error in a change of 0.63 eV, where 0.5 was allowed and predicting no change gives 1.03", "least_change_taken_as_resolved": "0.65 eV"}}, "failed": {"barrier for electrons": "an error in a change of 1.63 eV, against a bar of 0.50 and 1.60 for predicting no change"}}, "known_limit": "Against 12 measured cases on GaN and SiC, ten of this method's conduction edges were within about 0.8 eV, as often high as low. MgO's was about 3 eV too low, and that of an oxide of Al and Ti 1.5 eV too high. So a change in the barrier for electrons between insulators was no better than predicting none.", "caveats": ["By our own rule, a cell is partly crystallised if its cations' strongest Bragg peak is over half a perfect crystal's. Glassy ones have 0.15 to 0.4 of it, and some lie between.", "The hybrid's gaps of these glasses can miss those of real films by about 2 eV either way. Silica's is 9.9 eV against a measured 8.9 (Afanas'ev and Stesmans, 2000), and MgO's barriers on GaN are 2.3 eV for holes and 0.1 for electrons, against a measured 1.2 and 2.8 (Supardan and colleagues, 2019)."], "against_photoemission": "This very pair wasn't compared. In the check's HfO₂ on GaN, the barrier for holes is 0.31 eV above the median of 2 series of measurements (whose values span 1.3 eV). Nitrogen moves the valence edge, and this design may miss by another amount.", "quench_ps": 13.8, "partly_crystallised": false, "strongest_bragg_peak_of_the_cations": 0.193, "barriers_ev": {"electrons": 1.805, "holes": 0.774}, "r2scan_gap_at_one_k_point_ev": 1.953, "largest_force_left_ev_angstrom": 0.11, "structure_from_learned_potential": {"lattice_angstrom": [[9.567, 5.524, 0.0], [-9.567, 5.524, 0.0], [0.0, 0.0, 44.943]], "sites_fractional": [["Ga", 0.9929, 0.4946, 0.6245], ["Ga", 0.1659, 0.8338, 0.6215], ["Ga", 0.9953, 0.9947, 0.6208], ["Ga", 0.1583, 0.3307, 0.625], ["Ga", 0.3204, 0.6569, 0.6232], ["Ga", 0.3273, 0.165, 0.6245], ["Ga", 0.4902, 0.4909, 0.6279], ["Ga", 0.6619, 0.8333, 0.624], ["Ga", 0.4929, 0.9919, 0.6232], ["Ga", 0.6577, 0.3396, 0.6241], ["Ga", 0.831, 0.6611, 0.6238], ["Ga", 0.8278, 0.1644, 0.6283], ["N", 0.1582, 0.6633, 0.6096], ["N", 0.3329, 0.0008, 0.6091], ["N", 0.1599, 0.1646, 0.6102], ["N", 0.3264, 0.4934, 0.6097], ["N", 0.4925, 0.8254, 0.6098], ["N", 0.4892, 0.3305, 0.6088], ["N", 0.66, 0.6625, 0.6131], ["N", 0.8283, 0.9995, 0.6104], ["N", 0.6612, 0.1667, 0.6134], ["N", 0.8289, 0.4959, 0.6091], ["N", 0.9964, 0.8304, 0.6079], ["N", 0.9919, 0.3263, 0.61], ["Ga", 0.1652, 0.6656, 0.5662], ["Ga", 0.3336, 0.0009, 0.566], ["Ga", 0.1667, 0.1675, 0.5666], ["Ga", 0.3328, 0.4984, 0.5668], ["Ga", 0.4988, 0.8318, 0.5663], ["Ga", 0.4985, 0.3336, 0.5664], ["Ga", 0.6651, 0.6652, 0.5677], ["Ga", 0.8326, 0.0009, 0.5666], ["Ga", 0.6671, 0.1676, 0.5677], ["Ga", 0.8334, 0.4995, 0.5663], ["Ga", 0.9995, 0.8326, 0.5654], ["Ga", 0.9992, 0.332, 0.567], ["N", 0.0, 0.5, 0.5523], ["N", 0.1667, 0.8333, 0.5523], ["N", 0.0, 0.0, 0.5523], ["N", 0.1667, 0.3333, 0.5523], ["N", 0.3333, 0.6667, 0.5523], ["N", 0.3333, 0.1667, 0.5523], ["N", 0.5, 0.5, 0.5523], ["N", 0.6667, 0.8333, 0.5523], ["N", 0.5, 0.0, 0.5523], ["N", 0.6667, 0.3333, 0.5523], ["N", 0.8333, 0.6667, 0.5523], ["N", 0.8333, 0.1667, 0.5523], ["Ga", 0.0, 0.5, 0.5087], ["Ga", 0.1667, 0.8333, 0.5087], ["Ga", 0.0, 0.0, 0.5087], ["Ga", 0.1667, 0.3333, 0.5087], ["Ga", 0.3333, 0.6667, 0.5087], ["Ga", 0.3333, 0.1667, 0.5087], ["Ga", 0.5, 0.5, 0.5087], ["Ga", 0.6667, 0.8333, 0.5087], ["Ga", 0.5, 0.0, 0.5087], ["Ga", 0.6667, 0.3333, 0.5087], ["Ga", 0.8333, 0.6667, 0.5087], ["Ga", 0.8333, 0.1667, 0.5087], ["N", 0.1667, 0.6667, 0.4945], ["N", 0.3333, 1.0, 0.4945], ["N", 0.1667, 0.1667, 0.4945], ["N", 0.3333, 0.5, 0.4945], ["N", 0.5, 0.8333, 0.4945], ["N", 0.5, 0.3333, 0.4945], ["N", 0.6667, 0.6667, 0.4945], ["N", 0.8333, 1.0, 0.4945], ["N", 0.6667, 0.1667, 0.4945], ["N", 0.8333, 0.5, 0.4945], ["N", 0.0, 0.8333, 0.4945], ["N", 1.0, 0.3333, 0.4945], ["Ga", 0.1667, 0.6667, 0.4509], ["Ga", 0.3333, 1.0, 0.4509], ["Ga", 0.1667, 0.1667, 0.4509], ["Ga", 0.3333, 0.5, 0.4509], ["Ga", 0.5, 0.8333, 0.4509], ["Ga", 0.5, 0.3333, 0.4509], ["Ga", 0.6667, 0.6667, 0.4509], ["Ga", 0.8333, 1.0, 0.4509], ["Ga", 0.6667, 0.1667, 0.4509], ["Ga", 0.8333, 0.5, 0.4509], ["Ga", 0.0, 0.8333, 0.4509], ["Ga", 1.0, 0.3333, 0.4509], ["N", 0.0, 0.5, 0.4367], ["N", 0.1667, 0.8333, 0.4367], ["N", 0.0, 0.0, 0.4367], ["N", 0.1667, 0.3333, 0.4367], ["N", 0.3333, 0.6667, 0.4367], ["N", 0.3333, 0.1667, 0.4367], ["N", 0.5, 0.5, 0.4367], ["N", 0.6667, 0.8333, 0.4367], ["N", 0.5, 0.0, 0.4367], ["N", 0.6667, 0.3333, 0.4367], ["N", 0.8333, 0.6667, 0.4367], ["N", 0.8333, 0.1667, 0.4367], ["Ga", 0.0, 0.5, 0.3931], ["Ga", 0.1667, 0.8333, 0.3931], ["Ga", 0.0, 0.0, 0.3931], ["Ga", 0.1667, 0.3333, 0.3931], ["Ga", 0.3333, 0.6667, 0.3931], ["Ga", 0.3333, 0.1667, 0.3931], ["Ga", 0.5, 0.5, 0.3931], ["Ga", 0.6667, 0.8333, 0.3931], ["Ga", 0.5, 0.0, 0.3931], ["Ga", 0.6667, 0.3333, 0.3931], ["Ga", 0.8333, 0.6667, 0.3931], ["Ga", 0.8333, 0.1667, 0.3931], ["N", 0.1667, 0.6667, 0.3789], ["N", 0.3333, 1.0, 0.3789], ["N", 0.1667, 0.1667, 0.3789], ["N", 0.3333, 0.5, 0.3789], ["N", 0.5, 0.8333, 0.3789], ["N", 0.5, 0.3333, 0.3789], ["N", 0.6667, 0.6667, 0.3789], ["N", 0.8333, 1.0, 0.3789], ["N", 0.6667, 0.1667, 0.3789], ["N", 0.8333, 0.5, 0.3789], ["N", 0.0, 0.8333, 0.3789], ["N", 1.0, 0.3333, 0.3789], ["H", 0.3333, 1.0, 0.3562], ["H", 0.1667, 0.1667, 0.3562], ["H", 0.3333, 0.5, 0.3562], ["H", 0.5, 0.8333, 0.3562], ["H", 0.6667, 0.6667, 0.3562], ["H", 0.6667, 0.1667, 0.3562], ["H", 0.8333, 0.5, 0.3562], ["H", 0.0, 0.8333, 0.3562], ["H", 1.0, 0.3333, 0.3562], ["Ga", 0.004, 0.4983, 0.9991], ["Ga", 0.1643, 0.8334, 0.9983], ["Ga", 0.9989, 0.9969, 0.9996], ["Ga", 0.1637, 0.3267, 0.9979], ["Ga", 0.332, 0.6628, 0.0003], ["Ga", 0.3386, 0.1718, 0.001], ["Ga", 0.5083, 0.5035, 0.9967], ["Ga", 0.6708, 0.8363, 0.004], ["Ga", 0.502, 0.0009, 0.0021], ["Ga", 0.6686, 0.337, 0.9999], ["Ga", 0.8453, 0.6695, 0.0024], ["Ga", 0.8346, 0.1671, 0.0003], ["N", 0.1684, 0.6679, 0.0127], ["N", 0.3344, 0.9995, 0.0139], ["N", 0.1675, 0.1659, 0.0135], ["N", 0.3334, 0.4954, 0.0123], ["N", 0.4972, 0.8304, 0.0151], ["N", 0.5048, 0.3405, 0.0143], ["N", 0.6744, 0.6691, 0.0142], ["N", 0.8355, 0.0017, 0.0158], ["N", 0.6676, 0.1691, 0.0143], ["N", 0.8383, 0.4976, 0.0152], ["N", 0.0069, 0.839, 0.0161], ["N", 0.0024, 0.3323, 0.0139], ["Ga", 0.1665, 0.6672, 0.0571], ["Ga", 0.3327, 0.9995, 0.0575], ["Ga", 0.1665, 0.1667, 0.0573], ["Ga", 0.3334, 0.4984, 0.0567], ["Ga", 0.4989, 0.8327, 0.0585], ["Ga", 0.5012, 0.3351, 0.0575], ["Ga", 0.6674, 0.6659, 0.0578], ["Ga", 0.8345, 0.0007, 0.0585], ["Ga", 0.6673, 0.1677, 0.0578], ["Ga", 0.8341, 0.4992, 0.058], ["Ga", 0.0014, 0.8347, 0.0584], ["Ga", 0.0007, 0.3334, 0.0574], ["N", 0.0, 0.5, 0.072], ["N", 0.1667, 0.8333, 0.072], ["N", 0.0, 0.0, 0.072], ["N", 0.1667, 0.3333, 0.072], ["N", 0.3333, 0.6667, 0.072], ["N", 0.3333, 0.1667, 0.072], ["N", 0.5, 0.5, 0.072], ["N", 0.6667, 0.8333, 0.072], ["N", 0.5, 0.0, 0.072], ["N", 0.6667, 0.3333, 0.072], ["N", 0.8333, 0.6667, 0.072], ["N", 0.8333, 0.1667, 0.072], ["Ga", 0.0, 0.5, 0.1156], ["Ga", 0.1667, 0.8333, 0.1156], ["Ga", 0.0, 0.0, 0.1156], ["Ga", 0.1667, 0.3333, 0.1156], ["Ga", 0.3333, 0.6667, 0.1156], ["Ga", 0.3333, 0.1667, 0.1156], ["Ga", 0.5, 0.5, 0.1156], ["Ga", 0.6667, 0.8333, 0.1156], ["Ga", 0.5, 0.0, 0.1156], ["Ga", 0.6667, 0.3333, 0.1156], ["Ga", 0.8333, 0.6667, 0.1156], ["Ga", 0.8333, 0.1667, 0.1156], ["N", 0.1667, 0.6667, 0.1298], ["N", 0.3333, 1.0, 0.1298], ["N", 0.1667, 0.1667, 0.1298], ["N", 0.3333, 0.5, 0.1298], ["N", 0.5, 0.8333, 0.1298], ["N", 0.5, 0.3333, 0.1298], ["N", 0.6667, 0.6667, 0.1298], ["N", 0.8333, 1.0, 0.1298], ["N", 0.6667, 0.1667, 0.1298], ["N", 0.8333, 0.5, 0.1298], ["N", 0.0, 0.8333, 0.1298], ["N", 1.0, 0.3333, 0.1298], ["Ga", 0.1667, 0.6667, 0.1734], ["Ga", 0.3333, 1.0, 0.1734], ["Ga", 0.1667, 0.1667, 0.1734], ["Ga", 0.3333, 0.5, 0.1734], ["Ga", 0.5, 0.8333, 0.1734], ["Ga", 0.5, 0.3333, 0.1734], ["Ga", 0.6667, 0.6667, 0.1734], ["Ga", 0.8333, 1.0, 0.1734], ["Ga", 0.6667, 0.1667, 0.1734], ["Ga", 0.8333, 0.5, 0.1734], ["Ga", 0.0, 0.8333, 0.1734], ["Ga", 1.0, 0.3333, 0.1734], ["N", 0.0, 0.5, 0.1876], ["N", 0.1667, 0.8333, 0.1876], ["N", 0.0, 0.0, 0.1876], ["N", 0.1667, 0.3333, 0.1876], ["N", 0.3333, 0.6667, 0.1876], ["N", 0.3333, 0.1667, 0.1876], ["N", 0.5, 0.5, 0.1876], ["N", 0.6667, 0.8333, 0.1876], ["N", 0.5, 0.0, 0.1876], ["N", 0.6667, 0.3333, 0.1876], ["N", 0.8333, 0.6667, 0.1876], ["N", 0.8333, 0.1667, 0.1876], ["Ga", 0.0, 0.5, 0.2312], ["Ga", 0.1667, 0.8333, 0.2312], ["Ga", 0.0, 0.0, 0.2312], ["Ga", 0.1667, 0.3333, 0.2312], ["Ga", 0.3333, 0.6667, 0.2312], ["Ga", 0.3333, 0.1667, 0.2312], ["Ga", 0.5, 0.5, 0.2312], ["Ga", 0.6667, 0.8333, 0.2312], ["Ga", 0.5, 0.0, 0.2312], ["Ga", 0.6667, 0.3333, 0.2312], ["Ga", 0.8333, 0.6667, 0.2312], ["Ga", 0.8333, 0.1667, 0.2312], ["N", 0.1667, 0.6667, 0.2454], ["N", 0.3333, 1.0, 0.2454], ["N", 0.1667, 0.1667, 0.2454], ["N", 0.3333, 0.5, 0.2454], ["N", 0.5, 0.8333, 0.2454], ["N", 0.5, 0.3333, 0.2454], ["N", 0.6667, 0.6667, 0.2454], ["N", 0.8333, 1.0, 0.2454], ["N", 0.6667, 0.1667, 0.2454], ["N", 0.8333, 0.5, 0.2454], ["N", 0.0, 0.8333, 0.2454], ["N", 1.0, 0.3333, 0.2454], ["H", 0.3333, 1.0, 0.2681], ["H", 0.1667, 0.1667, 0.2681], ["H", 0.3333, 0.5, 0.2681], ["H", 0.5, 0.8333, 0.2681], ["H", 0.6667, 0.6667, 0.2681], ["H", 0.6667, 0.1667, 0.2681], ["H", 0.8333, 0.5, 0.2681], ["H", 0.0, 0.8333, 0.2681], ["H", 1.0, 0.3333, 0.2681], ["Si", 0.7448, 0.8875, 0.7477], ["Hf", 0.8626, 0.509, 0.7486], ["Hf", 0.738, 0.8787, 0.8845], ["O", 0.3747, 0.1863, 0.9613], ["O", 0.5541, 0.7201, 0.913], ["Hf", 0.3788, 0.0579, 0.6912], ["Si", 0.3563, 0.3571, 0.8781], ["O", 0.6926, 0.3776, 0.9596], ["Hf", 0.6192, 0.9105, 0.8118], ["N", 0.9426, 0.9702, 0.8968], ["O", 0.7684, 0.496, 0.7108], ["O", 0.0791, 0.742, 0.8129], ["O", 0.2556, 0.2028, 0.8641], ["N", 0.29, 0.4739, 0.7182], ["Si", 0.5427, 0.6139, 0.841], ["O", 0.127, 0.3006, 0.955], ["O", 0.2889, 0.8717, 0.7185], ["N", 0.572, 0.9791, 0.7169], ["O", 0.4608, 0.9427, 0.6645], ["O", 0.3199, 0.6696, 0.7567], ["O", 0.5192, 0.006, 0.9583], ["Si", 0.5071, 0.6895, 0.9478], ["O", 0.2515, 0.7406, 0.8542], ["O", 0.9776, 0.9503, 0.6634], ["O", 0.0642, 0.1312, 0.7141], ["O", 0.7506, 0.827, 0.7155], ["O", 0.4132, 0.4813, 0.667], ["O", 0.6479, 0.6212, 0.8149], ["O", 0.7935, 0.3642, 0.8996], ["O", 0.8663, 0.1057, 0.7956], ["O", 0.0057, 0.3277, 0.9007], ["Hf", 0.8729, 0.0075, 0.6916], ["Si", 0.1268, 0.7968, 0.7311], ["O", 0.1704, 0.8694, 0.6623], ["Si", 0.9873, 0.3299, 0.6811], ["O", 0.8357, 0.2784, 0.8482], ["Si", 0.7033, 0.543, 0.7938], ["Hf", 0.1236, 0.4833, 0.746], ["O", 0.1364, 0.3271, 0.7722], ["Hf", 0.7995, 0.2938, 0.8028], ["O", 0.1457, 0.8809, 0.7617], ["Si", 0.6619, 0.0063, 0.9467], ["O", 0.4785, 0.0816, 0.9027], ["O", 0.8542, 0.657, 0.778], ["O", 0.5035, 0.7331, 0.8341], ["Hf", 0.4501, 0.5921, 0.7518], ["N", 0.8457, 0.1652, 0.6722], ["Hf", 0.9659, 0.1233, 0.9339], ["N", 0.0617, 0.626, 0.7346], ["N", 0.8203, 0.6473, 0.9166], ["O", 0.1704, 0.6384, 0.9089], ["Hf", 0.2492, 0.2966, 0.8055], ["O", 0.4717, 0.722, 0.6999], ["O", 0.4041, 0.4544, 0.8458], ["Hf", 0.279, 0.2799, 0.6965], ["Hf", 0.0138, 0.864, 0.792], ["Hf", 0.4351, 0.0958, 0.8092], ["N", 0.7095, 0.2866, 0.7571], ["Hf", 0.506, 0.2701, 0.7487], ["O", 0.3452, 0.6474, 0.9565], ["Hf", 0.3523, 0.0355, 0.9375], ["O", 0.8811, 0.9075, 0.7667], ["O", 0.9864, 0.9587, 0.8309], ["N", 0.769, 0.9781, 0.8449], ["O", 0.3205, 0.1524, 0.7242], ["O", 0.9662, 0.4311, 0.779], ["Hf", 0.7341, 0.1926, 0.7199], ["Hf", 0.0022, 0.8409, 0.9323], ["Hf", 0.1171, 0.9957, 0.871], ["O", 0.2751, 0.6197, 0.6628], ["O", 0.6243, 0.847, 0.9621], ["Si", 0.6252, 0.3971, 0.6929], ["O", 0.1278, 0.0966, 0.7854], ["Si", 0.0154, 0.8253, 0.6745], ["N", 0.9754, 0.9764, 0.9582], ["O", 0.1934, 0.018, 0.9125], ["O", 0.6994, 0.0001, 0.9119], ["Si", 0.5435, 0.8826, 0.6859], ["O", 0.4015, 0.246, 0.7914], ["N", 0.5042, 0.3726, 0.8933], ["O", 0.0036, 0.5287, 0.8653], ["O", 0.67, 0.8894, 0.6648], ["O", 0.8911, 0.6833, 0.6622], ["N", 0.538, 0.561, 0.9566], ["O", 0.4468, 0.0667, 0.7632], ["O", 0.2915, 0.4272, 0.9003], ["Si", 0.9283, 0.0773, 0.8274], ["O", 0.186, 0.866, 0.9569], ["Si", 0.124, 0.6778, 0.8782], ["O", 0.0305, 0.8371, 0.7101], ["Hf", 0.432, 0.885, 0.7509], ["O", 0.1268, 0.3171, 0.668], ["N", 0.3223, 0.1725, 0.6658], ["Hf", 0.0112, 0.1365, 0.7576], ["O", 0.7357, 0.4321, 0.8098], ["O", 0.2574, 0.9754, 0.8345], ["N", 0.9628, 0.3386, 0.7188], ["O", 0.0209, 0.4843, 0.957], ["O", 0.0706, 0.2265, 0.8322], ["Hf", 0.1727, 0.4741, 0.9276], ["Hf", 0.8575, 0.5039, 0.9387], ["O", 0.4991, 0.4036, 0.7125], ["Si", 0.9165, 0.3687, 0.8771], ["N", 0.8151, 0.1322, 0.9592], ["Hf", 0.6156, 0.5645, 0.9135], ["O", 0.6466, 0.6653, 0.8699], ["O", 0.9736, 0.4501, 0.6638], ["O", 0.8155, 0.0571, 0.7369], ["O", 0.6223, 0.091, 0.806], ["N", 0.5804, 0.2257, 0.7003], ["O", 0.6049, 0.4824, 0.7643], ["O", 0.0753, 0.7942, 0.8824], ["N", 0.5956, 0.8205, 0.7677], ["O", 0.3789, 0.4862, 0.787], ["Hf", 0.5906, 0.2553, 0.8829], ["O", 0.5383, 0.2152, 0.8422], ["Si", 0.353, 0.5698, 0.6856], ["Si", 0.2352, 0.8173, 0.8253], ["O", 0.3752, 0.8706, 0.8039], ["O", 0.6359, 0.4298, 0.6579], ["O", 0.9329, 0.678, 0.9664]]}, "structure_after_r2scan": {"lattice_angstrom": [[9.567, 5.524, 0.0], [-9.567, 5.524, 0.0], [0.0, 0.0, 44.943]], "sites_fractional": [["Ga", 0.9962, 0.4956, 0.6244], ["Ga", 0.1683, 0.8348, 0.6214], ["Ga", 0.9976, 0.9957, 0.6208], ["Ga", 0.162, 0.3318, 0.6246], ["Ga", 0.324, 0.6588, 0.6229], ["Ga", 0.3303, 0.1669, 0.6247], ["Ga", 0.4937, 0.4942, 0.6275], ["Ga", 0.6653, 0.8355, 0.6241], ["Ga", 0.4958, 0.9937, 0.6231], ["Ga", 0.6607, 0.3414, 0.6242], ["Ga", 0.8337, 0.6621, 0.6244], ["Ga", 0.8319, 0.1661, 0.6283], ["N", 0.161, 0.6645, 0.6095], ["N", 0.3354, 0.0022, 0.6091], ["N", 0.1625, 0.1653, 0.6101], ["N", 0.3291, 0.4949, 0.6096], ["N", 0.496, 0.8274, 0.6097], ["N", 0.4927, 0.333, 0.609], ["N", 0.6636, 0.6649, 0.613], ["N", 0.8311, 0.0009, 0.6103], ["N", 0.6643, 0.1685, 0.6133], ["N", 0.8322, 0.4977, 0.6093], ["N", 0.9986, 0.8313, 0.6079], ["N", 0.9952, 0.3277, 0.6098], ["Ga", 0.1654, 0.6658, 0.5663], ["Ga", 0.334, 0.0012, 0.5661], ["Ga", 0.1669, 0.1676, 0.5666], ["Ga", 0.333, 0.4986, 0.5667], ["Ga", 0.4993, 0.8321, 0.5663], ["Ga", 0.4988, 0.3338, 0.5665], ["Ga", 0.6656, 0.6656, 0.5678], ["Ga", 0.833, 0.0011, 0.5666], ["Ga", 0.6675, 0.168, 0.5678], ["Ga", 0.8338, 0.4999, 0.5664], ["Ga", 0.9996, 0.8326, 0.5655], ["Ga", 0.9994, 0.3322, 0.5669], ["N", 0.0, 0.5, 0.5523], ["N", 0.1667, 0.8333, 0.5523], ["N", 0.0, 0.0, 0.5523], ["N", 0.1667, 0.3333, 0.5523], ["N", 0.3333, 0.6667, 0.5523], ["N", 0.3333, 0.1667, 0.5523], ["N", 0.5, 0.5, 0.5523], ["N", 0.6667, 0.8333, 0.5523], ["N", 0.5, 0.0, 0.5523], ["N", 0.6667, 0.3333, 0.5523], ["N", 0.8333, 0.6667, 0.5523], ["N", 0.8333, 0.1667, 0.5523], ["Ga", 0.0, 0.5, 0.5087], ["Ga", 0.1667, 0.8333, 0.5087], ["Ga", 0.0, 0.0, 0.5087], ["Ga", 0.1667, 0.3333, 0.5087], ["Ga", 0.3333, 0.6667, 0.5087], ["Ga", 0.3333, 0.1667, 0.5087], ["Ga", 0.5, 0.5, 0.5087], ["Ga", 0.6667, 0.8333, 0.5087], ["Ga", 0.5, 0.0, 0.5087], ["Ga", 0.6667, 0.3333, 0.5087], ["Ga", 0.8333, 0.6667, 0.5087], ["Ga", 0.8333, 0.1667, 0.5087], ["N", 0.1667, 0.6667, 0.4945], ["N", 0.3333, 1.0, 0.4945], ["N", 0.1667, 0.1667, 0.4945], ["N", 0.3333, 0.5, 0.4945], ["N", 0.5, 0.8333, 0.4945], ["N", 0.5, 0.3333, 0.4945], ["N", 0.6667, 0.6667, 0.4945], ["N", 0.8333, 1.0, 0.4945], ["N", 0.6667, 0.1667, 0.4945], ["N", 0.8333, 0.5, 0.4945], ["N", 0.0, 0.8333, 0.4945], ["N", 1.0, 0.3333, 0.4945], ["Ga", 0.1667, 0.6667, 0.4509], ["Ga", 0.3333, 1.0, 0.4509], ["Ga", 0.1667, 0.1667, 0.4509], ["Ga", 0.3333, 0.5, 0.4509], ["Ga", 0.5, 0.8333, 0.4509], ["Ga", 0.5, 0.3333, 0.4509], ["Ga", 0.6667, 0.6667, 0.4509], ["Ga", 0.8333, 1.0, 0.4509], ["Ga", 0.6667, 0.1667, 0.4509], ["Ga", 0.8333, 0.5, 0.4509], ["Ga", 0.0, 0.8333, 0.4509], ["Ga", 1.0, 0.3333, 0.4509], ["N", 0.0, 0.5, 0.4367], ["N", 0.1667, 0.8333, 0.4367], ["N", 0.0, 0.0, 0.4367], ["N", 0.1667, 0.3333, 0.4367], ["N", 0.3333, 0.6667, 0.4367], ["N", 0.3333, 0.1667, 0.4367], ["N", 0.5, 0.5, 0.4367], ["N", 0.6667, 0.8333, 0.4367], ["N", 0.5, 0.0, 0.4367], ["N", 0.6667, 0.3333, 0.4367], ["N", 0.8333, 0.6667, 0.4367], ["N", 0.8333, 0.1667, 0.4367], ["Ga", 0.0, 0.5, 0.3931], ["Ga", 0.1667, 0.8333, 0.3931], ["Ga", 0.0, 0.0, 0.3931], ["Ga", 0.1667, 0.3333, 0.3931], ["Ga", 0.3333, 0.6667, 0.3931], ["Ga", 0.3333, 0.1667, 0.3931], ["Ga", 0.5, 0.5, 0.3931], ["Ga", 0.6667, 0.8333, 0.3931], ["Ga", 0.5, 0.0, 0.3931], ["Ga", 0.6667, 0.3333, 0.3931], ["Ga", 0.8333, 0.6667, 0.3931], ["Ga", 0.8333, 0.1667, 0.3931], ["N", 0.1667, 0.6667, 0.3789], ["N", 0.3333, 1.0, 0.3789], ["N", 0.1667, 0.1667, 0.3789], ["N", 0.3333, 0.5, 0.3789], ["N", 0.5, 0.8333, 0.3789], ["N", 0.5, 0.3333, 0.3789], ["N", 0.6667, 0.6667, 0.3789], ["N", 0.8333, 1.0, 0.3789], ["N", 0.6667, 0.1667, 0.3789], ["N", 0.8333, 0.5, 0.3789], ["N", 0.0, 0.8333, 0.3789], ["N", 1.0, 0.3333, 0.3789], ["H", 0.3333, 1.0, 0.3562], ["H", 0.1667, 0.1667, 0.3562], ["H", 0.3333, 0.5, 0.3562], ["H", 0.5, 0.8333, 0.3562], ["H", 0.6667, 0.6667, 0.3562], ["H", 0.6667, 0.1667, 0.3562], ["H", 0.8333, 0.5, 0.3562], ["H", 0.0, 0.8333, 0.3562], ["H", 1.0, 0.3333, 0.3562], ["Ga", 0.0041, 0.4985, 0.0005], ["Ga", 0.1651, 0.8339, 0.9987], ["Ga", 0.9993, 0.998, 0.9996], ["Ga", 0.1638, 0.328, 0.9978], ["Ga", 0.3324, 0.6647, 0.0002], ["Ga", 0.3395, 0.1732, 0.0006], ["Ga", 0.5088, 0.5063, 0.9967], ["Ga", 0.6717, 0.8372, 0.0037], ["Ga", 0.5027, 0.002, 0.002], ["Ga", 0.6704, 0.339, 0.9989], ["Ga", 0.8474, 0.6702, 0.002], ["Ga", 0.8352, 0.1684, 0.0005], ["N", 0.1697, 0.6691, 0.0133], ["N", 0.3359, 0.0015, 0.014], ["N", 0.1686, 0.1675, 0.0133], ["N", 0.3334, 0.4971, 0.0122], ["N", 0.4983, 0.8315, 0.015], ["N", 0.5065, 0.3422, 0.0139], ["N", 0.6766, 0.6711, 0.0141], ["N", 0.8357, 0.0024, 0.0158], ["N", 0.6679, 0.1706, 0.0142], ["N", 0.8384, 0.4986, 0.0154], ["N", 0.0076, 0.8401, 0.0161], ["N", 0.0032, 0.3321, 0.0145], ["Ga", 0.1669, 0.6675, 0.0574], ["Ga", 0.333, 1.0, 0.0575], ["Ga", 0.1666, 0.1669, 0.0571], ["Ga", 0.3331, 0.4985, 0.0566], ["Ga", 0.499, 0.8329, 0.0584], ["Ga", 0.5016, 0.3354, 0.0572], ["Ga", 0.6679, 0.6663, 0.0577], ["Ga", 0.8345, 0.0008, 0.0584], ["Ga", 0.6673, 0.1682, 0.0576], ["Ga", 0.8337, 0.4992, 0.0581], ["Ga", 0.0013, 0.8348, 0.0584], ["Ga", 0.0008, 0.333, 0.0577], ["N", 0.0, 0.5, 0.072], ["N", 0.1667, 0.8333, 0.072], ["N", 0.0, 0.0, 0.072], ["N", 0.1667, 0.3333, 0.072], ["N", 0.3333, 0.6667, 0.072], ["N", 0.3333, 0.1667, 0.072], ["N", 0.5, 0.5, 0.072], ["N", 0.6667, 0.8333, 0.072], ["N", 0.5, 0.0, 0.072], ["N", 0.6667, 0.3333, 0.072], ["N", 0.8333, 0.6667, 0.072], ["N", 0.8333, 0.1667, 0.072], ["Ga", 0.0, 0.5, 0.1156], ["Ga", 0.1667, 0.8333, 0.1156], ["Ga", 0.0, 0.0, 0.1156], ["Ga", 0.1667, 0.3333, 0.1156], ["Ga", 0.3333, 0.6667, 0.1156], ["Ga", 0.3333, 0.1667, 0.1156], ["Ga", 0.5, 0.5, 0.1156], ["Ga", 0.6667, 0.8333, 0.1156], ["Ga", 0.5, 0.0, 0.1156], ["Ga", 0.6667, 0.3333, 0.1156], ["Ga", 0.8333, 0.6667, 0.1156], ["Ga", 0.8333, 0.1667, 0.1156], ["N", 0.1667, 0.6667, 0.1298], ["N", 0.3333, 1.0, 0.1298], ["N", 0.1667, 0.1667, 0.1298], ["N", 0.3333, 0.5, 0.1298], ["N", 0.5, 0.8333, 0.1298], ["N", 0.5, 0.3333, 0.1298], ["N", 0.6667, 0.6667, 0.1298], ["N", 0.8333, 1.0, 0.1298], ["N", 0.6667, 0.1667, 0.1298], ["N", 0.8333, 0.5, 0.1298], ["N", 0.0, 0.8333, 0.1298], ["N", 1.0, 0.3333, 0.1298], ["Ga", 0.1667, 0.6667, 0.1734], ["Ga", 0.3333, 1.0, 0.1734], ["Ga", 0.1667, 0.1667, 0.1734], ["Ga", 0.3333, 0.5, 0.1734], ["Ga", 0.5, 0.8333, 0.1734], ["Ga", 0.5, 0.3333, 0.1734], ["Ga", 0.6667, 0.6667, 0.1734], ["Ga", 0.8333, 1.0, 0.1734], ["Ga", 0.6667, 0.1667, 0.1734], ["Ga", 0.8333, 0.5, 0.1734], ["Ga", 0.0, 0.8333, 0.1734], ["Ga", 1.0, 0.3333, 0.1734], ["N", 0.0, 0.5, 0.1876], ["N", 0.1667, 0.8333, 0.1876], ["N", 0.0, 0.0, 0.1876], ["N", 0.1667, 0.3333, 0.1876], ["N", 0.3333, 0.6667, 0.1876], ["N", 0.3333, 0.1667, 0.1876], ["N", 0.5, 0.5, 0.1876], ["N", 0.6667, 0.8333, 0.1876], ["N", 0.5, 0.0, 0.1876], ["N", 0.6667, 0.3333, 0.1876], ["N", 0.8333, 0.6667, 0.1876], ["N", 0.8333, 0.1667, 0.1876], ["Ga", 0.0, 0.5, 0.2312], ["Ga", 0.1667, 0.8333, 0.2312], ["Ga", 0.0, 0.0, 0.2312], ["Ga", 0.1667, 0.3333, 0.2312], ["Ga", 0.3333, 0.6667, 0.2312], ["Ga", 0.3333, 0.1667, 0.2312], ["Ga", 0.5, 0.5, 0.2312], ["Ga", 0.6667, 0.8333, 0.2312], ["Ga", 0.5, 0.0, 0.2312], ["Ga", 0.6667, 0.3333, 0.2312], ["Ga", 0.8333, 0.6667, 0.2312], ["Ga", 0.8333, 0.1667, 0.2312], ["N", 0.1667, 0.6667, 0.2454], ["N", 0.3333, 1.0, 0.2454], ["N", 0.1667, 0.1667, 0.2454], ["N", 0.3333, 0.5, 0.2454], ["N", 0.5, 0.8333, 0.2454], ["N", 0.5, 0.3333, 0.2454], ["N", 0.6667, 0.6667, 0.2454], ["N", 0.8333, 1.0, 0.2454], ["N", 0.6667, 0.1667, 0.2454], ["N", 0.8333, 0.5, 0.2454], ["N", 0.0, 0.8333, 0.2454], ["N", 1.0, 0.3333, 0.2454], ["H", 0.3333, 1.0, 0.2681], ["H", 0.1667, 0.1667, 0.2681], ["H", 0.3333, 0.5, 0.2681], ["H", 0.5, 0.8333, 0.2681], ["H", 0.6667, 0.6667, 0.2681], ["H", 0.6667, 0.1667, 0.2681], ["H", 0.8333, 0.5, 0.2681], ["H", 0.0, 0.8333, 0.2681], ["H", 1.0, 0.3333, 0.2681], ["Si", 0.7557, 0.9008, 0.7492], ["Hf", 0.8621, 0.5132, 0.7513], ["Hf", 0.7407, 0.8859, 0.8836], ["O", 0.3741, 0.1887, 0.9609], ["O", 0.5575, 0.7289, 0.913], ["Hf", 0.3845, 0.063, 0.6915], ["Si", 0.358, 0.3675, 0.8809], ["O", 0.7044, 0.3816, 0.9588], ["Hf", 0.61, 0.9097, 0.8132], ["N", 0.9421, 0.976, 0.897], ["O", 0.7786, 0.489, 0.7114], ["O", 0.1006, 0.7627, 0.8146], ["O", 0.2505, 0.2086, 0.8714], ["N", 0.2997, 0.4822, 0.7175], ["Si", 0.5459, 0.6121, 0.8425], ["O", 0.1288, 0.3046, 0.9547], ["O", 0.2935, 0.877, 0.7186], ["N", 0.5817, 0.9876, 0.7164], ["O", 0.4683, 0.9487, 0.6644], ["O", 0.3293, 0.6799, 0.7562], ["O", 0.5204, 0.0092, 0.9584], ["Si", 0.5073, 0.6961, 0.9474], ["O", 0.2538, 0.7529, 0.8601], ["O", 0.9823, 0.9541, 0.6633], ["O", 0.0734, 0.1367, 0.7137], ["O", 0.7571, 0.8338, 0.7174], ["O", 0.4273, 0.4921, 0.6669], ["O", 0.6452, 0.6073, 0.8168], ["O", 0.8028, 0.3713, 0.8981], ["O", 0.8868, 0.1323, 0.7954], ["O", 0.012, 0.3328, 0.9006], ["Hf", 0.8814, 0.0118, 0.6924], ["Si", 0.1313, 0.8046, 0.7315], ["O", 0.1748, 0.8724, 0.662], ["Si", 1.0, 0.3343, 0.6807], ["O", 0.8527, 0.2745, 0.8475], ["Si", 0.7195, 0.5466, 0.7966], ["Hf", 0.1305, 0.4961, 0.7454], ["O", 0.1507, 0.3421, 0.7718], ["Hf", 0.817, 0.2922, 0.8026], ["O", 0.153, 0.893, 0.7615], ["Si", 0.6643, 0.0119, 0.9466], ["O", 0.4851, 0.0904, 0.9032], ["O", 0.8672, 0.6726, 0.7821], ["O", 0.5059, 0.73, 0.8353], ["Hf", 0.4607, 0.6076, 0.7496], ["N", 0.8575, 0.1695, 0.6717], ["Hf", 0.9649, 0.1243, 0.9335], ["N", 0.0614, 0.6342, 0.736], ["N", 0.8253, 0.6486, 0.9174], ["O", 0.1173, 0.6251, 0.912], ["Hf", 0.2618, 0.3087, 0.804], ["O", 0.4801, 0.7301, 0.7002], ["O", 0.405, 0.4542, 0.8471], ["Hf", 0.289, 0.2864, 0.6972], ["Hf", 0.0262, 0.8755, 0.7929], ["Hf", 0.4491, 0.1086, 0.8117], ["N", 0.7201, 0.2853, 0.7574], ["Hf", 0.518, 0.2728, 0.7499], ["O", 0.3447, 0.6548, 0.9558], ["Hf", 0.3544, 0.0378, 0.9375], ["O", 0.8926, 0.9236, 0.7681], ["O", 0.9963, 0.9721, 0.8305], ["N", 0.7746, 0.9826, 0.8433], ["O", 0.3308, 0.1589, 0.7244], ["O", 0.9759, 0.4377, 0.7776], ["Hf", 0.7475, 0.2044, 0.7191], ["Hf", 0.0059, 0.8416, 0.933], ["Hf", 0.1166, 0.0025, 0.8714], ["O", 0.2875, 0.6301, 0.6627], ["O", 0.6257, 0.853, 0.9621], ["Si", 0.6335, 0.3994, 0.6934], ["O", 0.1431, 0.1125, 0.7847], ["Si", 0.0208, 0.8299, 0.6745], ["N", 0.9769, 0.979, 0.9581], ["O", 0.192, 0.0038, 0.9123], ["O", 0.7055, 0.0077, 0.9119], ["Si", 0.552, 0.8899, 0.6857], ["O", 0.4169, 0.256, 0.7921], ["N", 0.5066, 0.3822, 0.8958], ["O", 0.0099, 0.5282, 0.8621], ["O", 0.6775, 0.8935, 0.6649], ["O", 0.8947, 0.6874, 0.6628], ["N", 0.5394, 0.5695, 0.9572], ["O", 0.4541, 0.0689, 0.7653], ["O", 0.2996, 0.4491, 0.9015], ["Si", 0.9383, 0.0909, 0.8273], ["O", 0.1922, 0.8695, 0.958], ["Si", 0.1061, 0.6767, 0.8786], ["O", 0.0377, 0.8465, 0.71], ["Hf", 0.4428, 0.8961, 0.7497], ["O", 0.1396, 0.3238, 0.6673], ["N", 0.328, 0.1775, 0.666], ["Hf", 0.024, 0.1515, 0.7573], ["O", 0.7594, 0.4374, 0.8104], ["O", 0.273, 0.9925, 0.8382], ["N", 0.9784, 0.3433, 0.7182], ["O", 0.0235, 0.4814, 0.9596], ["O", 0.0876, 0.2358, 0.8322], ["Hf", 0.1689, 0.4783, 0.9288], ["Hf", 0.8715, 0.509, 0.9378], ["O", 0.5114, 0.4108, 0.7135], ["Si", 0.9244, 0.3712, 0.876], ["N", 0.8171, 0.1367, 0.9595], ["Hf", 0.6229, 0.5746, 0.9145], ["O", 0.6528, 0.6698, 0.8708], ["O", 0.985, 0.4546, 0.6637], ["O", 0.8257, 0.068, 0.7369], ["O", 0.6322, 0.1017, 0.8082], ["N", 0.5859, 0.2276, 0.7005], ["O", 0.6403, 0.4839, 0.7648], ["O", 0.0558, 0.7916, 0.8798], ["N", 0.6049, 0.8351, 0.7688], ["O", 0.4016, 0.4941, 0.7837], ["Hf", 0.5954, 0.268, 0.885], ["O", 0.5468, 0.2345, 0.8443], ["Si", 0.3634, 0.5773, 0.6852], ["Si", 0.2494, 0.833, 0.8303], ["O", 0.3929, 0.882, 0.8105], ["O", 0.644, 0.4313, 0.6583], ["O", 0.9412, 0.6802, 0.9668]]}, "definitions": "The barrier for holes is the channel's valence edge less the insulator's, and that for electrons is the insulator's conduction edge less the channel's. By our own rule, the glass's valence edge passes over one filled level for every 20 anions, which in oxides usually puts it 0.2 to 0.7 eV under the highest, and with nitrogen can put it further. Its conduction edge passes over up to as many empty levels that are spread over fewer than ten atoms.", "run_times": ["r²SCAN and HSE06 on the channel's crystal (4 atoms): 11 s on 16 vCPUs (Intel Xeon).", "melt, quench and vibrations of the glass with PET-MAD, 6 runs (107 atoms): 1,753 to 2,466 s each on 4 vCPUs (AMD EPYC).", "r²SCAN relaxation of the glass in the DFT code, 6 runs (107 atoms): 233 to 1,098 s each on 16 vCPUs (Intel Xeon).", "levels of the glass in the DFT code, once with HSE06 and twice with dielectric-dependent PBE0, 6 runs (107 atoms): 593 to 858 s each on 16 vCPUs (Intel Xeon).", "melt and quench of the insulator on the channel with PET-MAD, 10 runs (289 atoms): 1,065 to 2,572 s each on 16 vCPUs (AMD EPYC).", "r²SCAN relaxation of the stack in the DFT code, 10 runs (379 atoms): 471 to 1,973 s each on 16 vCPUs (AMD EPYC, Intel Xeon)."]}